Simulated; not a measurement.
{"formula": "MgCr2O6", "space_group": "Amm2", "property": "band gap and magnetic moments under pressure", "method": {"name": "r²SCAN+U (U = 1 eV on Cr), from cells of slightly less and more volume with the shape and atoms relaxed, at 0 K", "program": "dft", "known_error": "In our tests of r²SCAN on nine mostly stiff crystals without moments, the gap's dE/d ln V was on average 1.0 eV from the measured one and its dE/dP 7 meV per GPa, though a soft crystal's error per GPa can be many times that, and those tests say nothing of a magnet's slopes."}, "notes": ["The remaining notes are on the crystal's structure and ground state.", "In our tests on oxides, the gap in r²SCAN with a U missed measured ones by 0.5 eV on average, and was about as often too wide as too narrow.", "r²SCAN+U can choose the wrong magnetic order, or give one to a crystal that really has none."], "caution": "Some of these results are doubtful; see the notes after them.", "structure": {"cell": {"a": 5.06, "b": 5.399, "c": 9.589}, "sites": [["Mg", "2a", 0, 0, 0], ["Cr", "2a", 0, 0, 0.3749], ["Cr", "2b", 0.5, 0, 0.5066], ["O", "2a", 0, 0, 0.2071], ["O", "2b", 0.5, 0, 0.668], ["O", "8f", 0.2429, 0.2186, 0.4438]], "relaxed_in": "r²SCAN+U (U = 1 eV on Cr)", "starting_structure": "a calculated one from the Alexandria database"}, "values": {"gap_slope_with_pressure_meV_per_GPa": 10.1, "gap_slope_with_log_volume_eV": -0.64, "least_direct_gap_slope_with_log_volume_eV": -0.75, "log_moment_slope_with_log_volume": 0.33, "hydrostatic_bulk_modulus_GPa": 63.0}, "ground_state": {"method": "r²SCAN+U", "program": "dft", "energy_above_hull_meV_per_atom": 84, "band_gap_eV": 2.35, "magnetic_order": "ferromagnetic", "kind_of_order_is_decided_in_this_method": false}, "notes_on_the_results": {"notes": ["With 2% less and more volume (steps of 0.02 in ln V), and the shape and atoms relaxed, in the same magnetic order, the pressure changes by +1.31 and −1.22 GPa, which is a bulk modulus of 63.0 GPa. Each 1% of volume changes a by 0.20%, b by 0.20% and c by 0.60%.", "The r²SCAN+U gap changes by +13 meV when squeezed and by −13 meV when stretched, so dE/d ln V is −0.64 eV and dE/dP is 10.1 meV per GPa.", "The least direct gap changes by +15 meV when squeezed and by −15 meV when stretched, so its dE/d ln V is −0.75 eV and its dE/dP is 11.8 meV per GPa.", "The integral of the spin density's size, which is 0.32 μB per atom, changes by −0.66% when squeezed and by +0.65% when stretched, so d ln m/d ln V is 0.33. The net moment doesn't change.", "A slope of under 1 eV in the volume is within the method's error, so even its sign is unsure.", "The remaining notes are on the crystal's structure and ground state.", "The magnetic order is undecided, since the lowest states are too close to rank with confidence.", "The gap depends on the order: in r²SCAN+U and on the same k-points, another state, with opposed spins and no net moment, has a gap that is 0.15 eV wider."]}, "run_times": {"this_property": ["r²SCAN+U relaxation in a fixed cell, 6 runs (9 atoms, 300 k-points, spin-polarised): from 13 s (2 steps) to 25 s (5 steps) on 16 vCPUs (AMD EPYC), summing to 1.9 min.", "r²SCAN+U single point with band energies, 3 runs (9 atoms, 300 k-points, spin-polarised): from 12 s (bands at 55 k-points) to 13 s (bands at 37 k-points) on 16 vCPUs (AMD EPYC), summing to 38 s.", "Together these used 41 vCPU-minutes."]}}